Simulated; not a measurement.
{"formula": "CsPu(AsO4)2", "space_group": "P-3", "property": "relaxed structure and formation energy", "method": {"name": "r²SCAN+U (U = 1 eV on Pu)", "program": "dft", "known_error": "On 18 oxides and halides of Np and Pu in our tests, each left out of the fit of its elements' energies, it missed measured formation enthalpies by 0.04 eV per atom on average, but, partly against estimated enthalpies, it put some halides 0.05 to 0.27 too low."}, "notes": ["A learned potential took the relaxation's first steps, and DFT finished it. No distortion of lower symmetry was looked for, except any that an order of spins or orbitals brings, so the crystal may be unstable against one.", "The values with spin–orbit coupling rest on a further run, with no atom moved and the spins started along c. All the others leave it out.", "The hull is built from a list of measured and predicted phases of these elements, in the same method. Most of those were relaxed by a learned potential and then loosely by DFT, which in a few left the potential's cell as it was.", "The energies of the metals with a U, and of O₂, F₂ and Cl₂, each have a shift that is fitted to measured formation enthalpies.", "The density takes Pu's mass number as 244.", "A label such as O1 counts that element's sites, in the structure's order.", "The formation energy is relative to bcc Cs, Pu's fitted energy, black As (not its usual form) and O₂'s fitted energy.", "Our list of phases has no other structure of this formula, so none was compared.", "The moments on plutonium are the spins alone, without the orbital moment, which opposes the spin and is usually as large or larger. The real moments on plutonium, and their order, may be quite different, or they may vanish.", "Plutonium has no stable isotope, so this crystal is radioactive.", "The formation energy isn't corrected for spin–orbit coupling.", "In our tests on NpO₂ and PuO₂, the gap in r²SCAN+U was 0.9 to 1.4 eV too narrow (against the measured gaps in McCleskey et al., J. Appl. Phys. 113, 013515, 2013).", "r²SCAN+U can choose the wrong magnetic order, or give one to a crystal that really has none."], "caution": "Some of these results are doubtful; see the notes after them.", "structure": {"cell": {"a": 5.258, "c": 9.414}, "sites": [["Cs", "1a", 0, 0, 0], ["Pu", "1b", 0, 0, 0.5], ["As", "2d", "1/3", "2/3", 0.2933], ["O", "2d", "1/3", "2/3", 0.1201], ["O", "6g", 0.0539, 0.3483, 0.3635]], "relaxed_in": "r²SCAN+U (U = 1 eV on Pu)", "before_relaxation": {"source": "a calculated one from the Alexandria database", "space_group": "P-3", "cell": {"a": 5.408, "c": 9.542}, "sites": [["Cs", "1a", 0, 0, 0], ["Pu", "1b", 0, 0, 0.5], ["As", "2d", "1/3", "2/3", 0.2958], ["O", "2d", "1/3", "2/3", 0.1213], ["O", "6g", 0.0652, 0.3454, 0.366]]}}, "values": {"formation_energy_eV_per_atom": -2.015, "energy_above_hull_meV_per_atom": 31, "band_gap_eV": 1.54, "gap_is_direct": false, "least_direct_gap_eV": 1.56, "density_g_per_cm3": 4.82, "volume_Å3_per_atom": 18.78, "magnetic_order": "ferromagnetic", "kind_of_order_is_decided_in_this_method": false, "net_moment_μB_per_formula_unit": 3.0, "band_gap_with_spin_orbit_eV": 1.49, "dimensions_of_bonding": 3, "is_polar": false, "nearest_neighbours_Å": {"As–O": 1.63, "Pu–O": 2.14, "Cs–O": 3.24}, "neighbours": {"Cs": "12 O (6 at 3.24 and 6 at 3.82 Å)", "Pu": "6 O at 2.14 Å [PuO₆ octahedron]", "As": "4 O (1 at 1.63 and 3 at 1.71 Å) [AsO₄ tetrahedron, angles 106 to 113°]", "O1": "1 As at 1.63 Å and 3 Cs at 3.24 Å", "O2": "1 As at 1.71 Å, 1 Pu at 2.14 Å and 1 Cs at 3.82 Å"}, "shortest_distances_of_other_pairs_Å": {"Cs–As": 4.1}, "lowest_mixture_of_other_formulas": [{"formula": "CsAs3O8", "space_group": "C2/c", "share_of_atoms": 0.5, "formation_energy_eV_per_atom": -1.551, "structure_is_from": "the Materials Project"}, {"formula": "PuO2", "space_group": "Fm-3m", "share_of_atoms": 0.25, "formation_energy_eV_per_atom": -3.613, "structure_is_from": "the Materials Project"}, {"formula": "CsAsO3", "space_group": "P2_1/c", "share_of_atoms": 0.208, "formation_energy_eV_per_atom": -1.762, "structure_is_by_analogy": true}, {"formula": "O2", "share_of_atoms": 0.042}], "energy_above_that_mixture_meV_per_atom": 31}, "notes_on_the_results": {"notes": ["Through its 6 O, Pu shares corners with 6 As. Through its 4 O, As shares corners with 3 Pu. That count leaves out Cs.", "The magnetic order is undecided, since the lowest states are too close to rank with confidence.", "The gap depends on the order: in r²SCAN+U and on the same k-points, another state, with opposed spins and no net moment, has a gap that is 0.05 eV wider.", "Occupations of the f shells' natural orbitals, out of 1 for each spin, with U = 1 eV on Pu: Pu, majority 0.99, 0.98 × 2, 0.33, 0.29 × 2, 0.02 and minority 0.19, 0.18 × 2, 0.07 × 2, 0.06, 0.00. These 5f orbitals are found without spin–orbit coupling, which would mix them, so the real states are combinations of them.", "The electrons with a U may settle in several states, and this is the lowest that a search found in this cell.", "The band gap is indirect, from Γ to A. Both edges of the gap belong to the majority spin. The least direct gap within one spin lies at Γ."]}, "run_times": {"relaxation_and_ground_state": ["The learned potential PET-OMat, first guess at the structure, which DFT may not use (12 atoms): 11 s on 4 vCPUs (AMD EPYC).", "r²SCAN+U single point, 9 runs (12 atoms): from 15 s (36 k-points, light settings) to 4.8 min (48 k-points, spin-polarised) on 4 vCPUs (Intel Xeon), summing to 11 min.", "r²SCAN+U single point, 6 runs (spin-polarised): from 14 s (24 atoms, 32 k-points, light settings) to 45 s (24 atoms, 98 k-points) on 16 vCPUs (Intel Xeon), summing to 2.7 min.", "r²SCAN+U search for the lowest filling of the orbitals, 2 runs (12 atoms, 12 k-points, spin-polarised, light settings): 13 s to 6.4 min each on 4 vCPUs (Intel Xeon).", "r²SCAN+U relaxation (12 atoms, 48 k-points, spin-polarised, 8 steps): 64 s on 16 vCPUs (Intel Xeon).", "r²SCAN+U single point with band energies, 2 runs (12 atoms, 196 k-points, spin-polarised): 23 s (bands at 6 k-points) and 25 s (bands at 53 k-points) on 16 vCPUs (Intel Xeon).", "r²SCAN+U single point with band energies (12 atoms, 36 k-points, bands at 10 k-points, spin-polarised): 29 s on 4 vCPUs (Intel Xeon).", "r²SCAN+U+SOC single point with band energies (12 atoms, 36 k-points, bands at 10 k-points): 83 s on 16 vCPUs (Intel Xeon).", "Together these used 2.8 vCPU-hours."]}}